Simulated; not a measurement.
{"formula": "MnPuCl5", "space_group": "C2/c", "property": "refractive index and optical absorption", "method": {"name": "r²SCAN+U+rVV10 by independent particles, moved to HSE06's gap, without excitons, local fields, phonons or spin–orbit coupling", "program": "dft", "known_error": "We have no test on magnets, and in our tests on 54 other crystals with direct gaps over 1.2 eV, it missed the refractive index measured below the gap by 3% on average."}, "notes": ["Spin–orbit coupling, which is left out, splits a partly filled f shell, and may change the gap and this spectrum markedly.", "The onsets share the error of HSE06's gap. We have no test on such magnets, and in our tests on four magnetic dioxides of actinides HSE06 missed the measured gap by 0.3 eV on average.", "Coordinates of k are in the reciprocal axes of the conventional cell.", "The remaining notes are on the crystal's structure and ground state.", "A partly filled 5f shell has several states in r²SCAN, and a calculation can end in one that is up to 0.1 eV per atom above the lowest, with another gap and another ranking of the magnetic orders.", "r²SCAN puts the filled 5f levels of plutonium too high and the empty ones too low, so the real gap may be much wider than r²SCAN's, as it was by 1.5 to 2 eV in our tests of three dioxides.", "With spin–orbit coupling a gap in r²SCAN+U+rVV10 is usually too narrow, so it needn't be nearer the real one than the gap without.", "r²SCAN+U+rVV10 can choose the wrong magnetic order, or give one to a crystal that really has none."], "caution": "Some of these results are doubtful; see the notes after them.", "values": {"refractive_index_at_long_wavelengths": 1.69, "electronic_permittivity": 2.87, "refractive_index_at_589_nm": 1.72, "refractive_index_at_589_nm_by_polarisation": {"along b": 1.7, "at 13° from a": 1.71, "at 41° from c": 1.75}, "birefringence_at_long_wavelengths": 0.035, "birefringence_at_589_nm": 0.043, "abbe_number": 38, "onset_of_direct_absorption_at_1_per_μm_eV": 3.62, "onset_above_band_gap_eV": 0.32, "onset_of_direct_absorption_at_10_per_μm_eV": 5.78, "direct_absorption_at_589_nm_per_μm": 0, "efficiency_of_an_ideal_solar_cell_0.5_μm_thick_by_direct_absorption_percent": 1.1}, "structure": {"cell": {"a": 10.416, "b": 8.817, "c": 10.442, "beta": 118.2}, "sites": [["Mn", "4e", 0, 0.1702, 0.25], ["Pu", "4c", 0.25, 0.25, 0], ["Cl", "4e", 0, 0.6945, 0.25], ["Cl", "8f", 0.1224, 0.3351, 0.1631], ["Cl", "8f", 0.1632, 0.0453, 0.4684]], "relaxed_in": "r²SCAN+U+rVV10 (U = 1.7 eV on Mn)", "starting_structure": "a calculated one from the Alexandria database"}, "ground_state": {"method": "r²SCAN+U+rVV10", "program": "dft", "energy_above_hull_meV_per_atom": 125, "magnetic_order": "ferromagnetic"}, "notes_on_the_results": {"notes": ["Every transition is moved up by 2.37 eV, which makes the least direct gap 3.32 eV, as in HSE06. The band gap in HSE06 is 3.30 eV, and without phonons nothing is absorbed between the two.", "The transition across r²SCAN+U+rVV10's least direct gap, at the zone-boundary point k = (0.5, 0.5, −0.5), is forbidden or nearly so: its Kane energy 2|p|²/m is under 0.01 eV. No transition at that point up to 3.0 eV higher has a mean Kane energy of 1 eV.", "Some polarisation reaches 1 per μm at 3.32 eV, but from 4.60 to 5.28 eV none does, and only at 5.41 eV do they all. The first polarisation lies at 55° from a and the last along b, 90° apart. In between, the strongest absorption falls back to 0.00 per μm, at 4.86 eV.", "Up to 10 eV, the mean ε₂, smoothed by 0.1 eV, has peaks of 0.18 at 3.7 eV, 1.3 at 6.5 eV and 2.8 at 8.9 eV.", "The shift exceeds the gap that it corrects, so the strength of the absorption near the edge is uncertain. Where that absorption is strong, the index is uncertain too, even at long wavelengths. In a magnet one shift for all transitions is crude, and those within an ion's own shell, which colour many such crystals, are missing. With Pu, spin–orbit coupling could lower the edge by anything from almost nothing to about 1.2 eV, and no value from this spectrum is corrected for that. If p, d or f levels of Pu form a band edge, spin–orbit coupling mixes them, which can brighten a weak or forbidden transition, though not one that parity forbids, and can shrink the spread between polarisations. r²SCAN+U+rVV10 misplaces the f levels of Pu, so the transitions from or to them are unreliable.", "A weaker band lies below the main absorption, and the onset at 1 per μm may be either's.", "The remaining notes are on the crystal's structure and ground state.", "The crystal's relaxation moved far from the starting structure.", "The ground state's moments on plutonium are the spins alone, without the orbital moments that spin–orbit coupling brings. The real moments on plutonium, and their order, may be quite different, or they may vanish."]}, "run_times": {"this_property": ["HSE06 single point with band energies, 2 runs (14 atoms, 18 k-points, bands at 6 k-points, spin-polarised): 7.5 to 16 min each on 16 vCPUs (Intel Xeon).", "PBEsol+U single point, 2 runs (14 atoms, 9 k-points, spin-polarised): 22 to 76 s each on 4 vCPUs (Intel Xeon).", "PBEsol+U search for the lowest filling of the orbitals (14 atoms, 9 k-points, spin-polarised, light settings): 2.1 min on 4 vCPUs (Intel Xeon).", "r²SCAN+U+rVV10 single point with independent-particle optics, 2 runs (14 atoms, 128 k-points, spin-polarised): 3.2 min (1 k-point for the optics, 57 empty bands) and 21 min (109 empty bands, k·p interpolation between the k-points) on 16 vCPUs (Intel Xeon).", "Together these used 13 vCPU-hours."]}}